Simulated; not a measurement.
{"formula": "TiCr3Ga2C2", "space_group": "P3m1", "property": "altermagnetism and spin splitting", "method": {"name": "r²SCAN", "program": "dft", "known_error": "Its classing of a given order agreed with a second analysis for all 137 antiferromagnets in our tests, so it is as sure as the calculated order and structure."}, "notes": ["The remaining notes are on the crystal's structure and ground state.", "r²SCAN puts the magnetic metals Cr, Fe and Co too low in energy beside many of their compounds, so one that has been made can seem unstable, most of all where that element is among its competing phases.", "r²SCAN can give a metal moments that are too large, or that the real one lacks, and can choose the wrong order."], "caution": "The crystal's structure or ground state is in some doubt; see the notes after the results.", "values": {"is_altermagnet": false, "largest_spin_moment_within_a_sphere_μB": 1.98}, "structure": {"cell": {"a": 2.993, "c": 12.697}, "sites": [["Ti", "1a", 0, 0, 0], ["Cr", "1a", 0, 0, 0.3378], ["Cr", "1b", "1/3", "2/3", 0.499], ["Cr", "1b", "1/3", "2/3", 0.8269], ["Ga", "1a", 0, 0, 0.6643], ["Ga", "1b", "1/3", "2/3", 0.1724], ["C", "1c", "2/3", "1/3", 0.418], ["C", "1c", "2/3", "1/3", 0.9046]], "relaxed_in": "r²SCAN", "starting_structure": "a calculated one from the Open Quantum Materials Database"}, "ground_state": {"method": "r²SCAN", "program": "dft", "energy_above_hull_meV_per_atom": 44, "magnetic_order": "antiferromagnetic", "kind_of_order_is_decided_in_this_method": false}, "notes_on_the_results": {"notes": ["In the calculated order, spins are opposed in all of the Cr1–Cr2 pairs at 2.68 Å and in none of the Cr1–Cr1 pairs at 2.99 Å. An element's sites are numbered as they come in the structure. The real crystal's pattern can be another.", "It isn't an altermagnet, since a translation takes one spin's atoms to the other's, which makes the two spins' bands the same at every k-point. None of the orders that were searched is one.", "The remaining notes are on the crystal's structure and ground state.", "The magnetic order is undecided, since the lowest states are too close to rank with confidence."]}}